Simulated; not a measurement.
{"formula": "Ag3PtF8", "space_group": "C222", "property": "Bader charges", "method": {"name": "r²SCAN, with Bader's analysis of the density", "program": "our DFT code", "known_error": "In our tests on over 100 crystals, our DFT code's and VASP's mean charges of an element differed by 0.01 e in the median, and by about 0.3 e at most, in perchlorates, where our DFT code's match a calculation with all the electrons."}, "notes": ["Sites are numbered by element in the order of the structure's list, and are given only where an element's atoms differ by 0.05 e or more.", "A Bader charge is not an oxidation state: in a salt it's usually smaller, and in an alloy it also counts how the atoms share the space.", "Our own script averages the atoms' charges, and gives any maximum of the density on a bond between two like atoms of a non-metal or metalloid to those atoms.", "Electrons between the atoms, as in an electride, count as an atom's unless the density has a maximum there.", "The values leave out spin–orbit coupling.", "The remaining notes are on the crystal's structure and ground state.", "Without a U, r²SCAN can turn an insulating oxide or halide with moments into a metal.", "r²SCAN can give a metal moments that are too large, or that the real one lacks, and can choose the wrong order."], "caution": "The crystal's structure or ground state is in some doubt; see the notes after the results.", "structure": {"cell": {"a": 5.595, "b": 10.814, "c": 6.954}, "sites": [["Ag", "2a", 0, 0, 0], ["Ag", "4k", 0.25, 0.25, 0.7601], ["Pt", "2d", 0, 0, 0.5], ["F", "4g", 0, 0.1947, 0], ["F", "4h", 0, 0.1806, 0.5], ["F", "8l", 0.2348, 0.0045, 0.7053]], "relaxed_in": "r²SCAN", "starting_structure": "a calculated one from the Alexandria database"}, "values": {"mean_charges_e": {"Ag": 0.97, "Pt": 2.01, "F": -0.62}, "charges_of_unlike_sites_e": {"Ag1": 1.07, "Ag2": 0.92, "F1": -0.67, "F2": -0.6, "F3": -0.6}, "mean_basin_volumes_Å3": {"Ag": 20.0, "Pt": 12.3, "F": 15.0}}, "ground_state": {"method": "r²SCAN", "program": "our DFT code", "energy_above_hull_meV_per_atom": 59, "magnetic_order": "ferromagnetic", "kind_of_order_is_decided_in_this_method": false}, "notes_on_the_results": {"notes": ["The basins leave out 9% of the cell, where the density is under 0.001 electrons per bohr³.", "The remaining notes are on the crystal's structure and ground state.", "The magnetic order is undecided, since the lowest states are too close to rank with confidence.", "The ground state's Fermi level lies about 0.3 eV below a gap of about 1.5 eV, with 1 hole between them for every 12 atoms."]}, "run_times": {"this_property": ["Our DFT code, r²SCAN single point with Bader charges (12 atoms, 768 k-points, spin-polarised): 99 s on 16 vCPUs (AMD EPYC)."]}}